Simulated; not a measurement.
{"formula": "C3H7MnNO7", "space_group": "P2_12_12_1", "property": "magnetic ground state among collinear orders", "method": {"name": "r²SCAN+U+rVV10 (U = 1.7 eV on Mn)", "program": "dft", "known_error": "On oxides and halides with a U in our tests, it told rightly whether a magnet has a net moment or is an antiferromagnet in 158 of 184, missed measured ordered moments by 0.3 μB on average, and gave an order to 10 of 11 that really have none. Its competing phases and elements may have used any of our builds. Put on one zero, their energies agreed within 0.13 meV per atom in nine of ten, but about one magnetic run in fifty ended in another state."}, "notes": ["The moments are spins alone, and a site's is that within a sphere whose radius is about 0.4 of its atom's shortest bond.", "In our tests on oxides of divalent Mn or Ni, the gap in r²SCAN with a U was mostly too narrow, by up to 1.8 eV."], "caution": "Some of these results are doubtful; see the notes after them.", "values": {"magnetic_order": "antiferromagnetic", "kind_of_order_is_decided_in_this_method": true, "net_moment_μB_per_formula_unit": 0.0, "site_moments_μB": {"Mn": [4.24, -4.24]}, "list_of_orders": [{"order": "the ground state's order (spins opposed in all of the Mn–Mn pairs at 5.82 Å, all at 5.90 Å and none at 7.01 Å)", "energy_meV_per_magnetic_atom": -4.4}, {"order": "spins opposed in none of the Mn–Mn pairs at 5.82 Å, all at 5.90 Å and all at 7.01 Å", "energy_meV_per_magnetic_atom": -3.3}, {"order": "spins opposed in all of the Mn–Mn pairs at 5.82 Å, half at 5.90 Å and half at 7.01 Å", "energy_meV_per_magnetic_atom": -2.7}, {"order": "spins opposed in half of the Mn–Mn pairs at 5.82 Å, all at 5.90 Å and half at 7.01 Å", "energy_meV_per_magnetic_atom": -2.3}, {"order": "parallel spins", "energy_meV_per_magnetic_atom": 0}]}, "structure": {"cell": {"a": 7.762, "b": 7.889, "c": 12.811}, "sites": [["N", "4a", 0.0027, 0.1356, 0.2682], ["H", "4a", 0.02, 0.6454, 0.7068], ["H", "4a", 0.0629, 0.1046, 0.338], ["H", "4a", 0.0858, 0.7321, 0.219], ["H", "4a", 0.0948, 0.174, 0.2132], ["H", "4a", 0.0838, 0.814, 0.0321], ["H", "4a", 0.2005, 0.5343, 0.2894], ["H", "4a", 0.216, 0.665, 0.4847], ["Mn", "4a", 0.0661, 0.9923, 0.588], ["C", "4a", 0.0974, 0.2146, 0.7708], ["C", "4a", 0.191, 0.2993, 0.0461], ["C", "4a", 0.1727, 0.7916, 0.966], ["O", "4a", 0.0425, 0.3595, 0.0438], ["O", "4a", 0.0826, 0.4919, 0.2723], ["O", "4a", 0.1175, 0.3607, 0.8089], ["O", "4a", 0.1351, 0.6797, 0.9008], ["O", "4a", 0.1941, 0.1172, 0.4612], ["O", "4a", 0.2017, 0.1448, 0.7092], ["O", "4a", 0.2433, 0.1975, 0.1156]], "relaxed_in": "r²SCAN+U+rVV10 (U = 1.7 eV on Mn)", "starting_structure": "a measured one from the Crystallography Open Database"}, "ground_state": {"method": "r²SCAN+U+rVV10", "program": "dft", "energy_above_hull_meV_per_atom": 227}, "notes_on_the_results": {"notes": ["By their coarse meshes of k-points, the list's energies can be several meV off.", "Spins are opposed in all of the Mn–Mn pairs at 5.82 Å and in all at 5.90 Å. The spins form alternating (010) layers, 3.9 Å apart.", "This is the lowest state found from 11 collinear starts. The list's distances and energies, per Mn, are from rougher runs with fewer k-points, on the structure relaxed from parallel spins. With the full k-points, and relaxed only where that promised a gain, this state lies 4.4 meV per Mn below parallel spins. Relaxing this order promised next to no gain, so its structure is the one to which the parallel start relaxed. The list leaves out further states, from −2.2 up."]}}